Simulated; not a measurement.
{"title": "The resistivity that dilute W adds to Ru", "method": "Plane-wave PAW DFT in our DFT code, at 570 eV with a Fermi–Dirac smearing of 0.1 eV. In a small cell of 72 sites, r²SCAN relaxed each defect from one or more shaken starts with no symmetry, and the lowest end was searched for lower electronic and magnetic states in each functional but LAK, which is run without spin, and only where r²SCAN finds no moment. A moment that gains under 0.01 eV is dropped. That form, and up to two within 0.2 eV of it, were then relaxed with their symmetry held in a large cell of 216 sites at the crystal's own lattice, which chose between them. The resistivity is that of a lone defect in the infinite metal, to all orders in the large cell's self-consistent potential (on 4×4×4 k-points), and is averaged over its equivalent sites and orientations. One at.% is one defect for each 100 of the crystal's atoms. PBEsol, RPBE and LAK take the same structure, scaled to their own volume of the crystal. It's the cold, dilute limit, with no phonons, clusters or Kondo effect, and with no spin–orbit coupling unless that is named.", "our tests": "In our r²SCAN tests on about ten symmetric defects in six good metals, a denser mesh or a smearing of 0.04 eV changed the resistivity by at most 2%, and a cell of half the size by at most 4% (or 5% for one very weak scatterer). On 28 impurities' places, about twice as many fresh starts of the same kinds found nothing lower by more than about 0.01 eV, but other kinds of start often did. The functionals' spread is no bound on the error. Where H, B, C, N, O, F, P, S, Cl or Ar stands for a host atom, it was also searched from farther off that site. That found a lower form or pair at about one site in five, as their records say. Other guests had that search only in a few roomy hosts. About 600 of the searched sites also had a wider search in VASP, which led to a still lower form or pair at about 4% of them, so some of the rest probably have one too.", "lab check": "This method passed its lab check on elemental metals. The main method differed from the measured residual resistivities of 67 solutes and vacancies, in 12 elemental metals, by 30% on average, where our limit for passing is 35%. The 6 vacancies were off by a factor of 1.6 on average (5 too high), and the 12 solutes in cobalt by a factor of 1.6 on average (11 too low). The worst was a magnetic solute, too low by a factor of 4.9 in r²SCAN, but within a quarter in three other functionals. The main method differed from 6 less certain values, among them Ru's only two, by a factor of 2.3 on average. We found no measurement for Rh, Ir or a compound.", "host": {"formula": "Ru", "structure": "hcp", "space group": "P6_3/mmc (194)", "a, b and c in r²SCAN, Å": [2.705, 2.705, 4.264]}, "defects": [{"defect": "W on the Ru site", "the added resistivity in the dilute limit, in µΩ·cm per at.%, as a mean over directions": {"r²SCAN": 1.61, "PBEsol": 1.53, "RPBE": 1.61, "LAK": 1.82}, "the methods' range, as % of their mean": 18, "that resistivity along each axis, in r²SCAN": {"a": 1.73, "c": 1.39}, "that resistivity from the small cell, in r²SCAN": {"relaxed": 1.59, "with the host's atoms left on their sites": 1.52, "relaxed, with spin–orbit coupling": 1.69}, "the relaxed defect, in r²SCAN": {"nearest atoms' distances from it, Å (and those of their sites in the perfect crystal)": ["6 Ru at 2.66 (2.64)", "6 Ru at 2.72 (2.70)"], "largest move of a host atom, Å": 0.02, "swelling of the crystal at a fixed number of sites, Å³, from the stress": 2.4, "Bader charge, e": 0.91}, "search": {"starts": 1}}], "series": ["The resistivity of W in place of an atom in conductors for wiring", "The resistivity of foreign atoms on the Ru site of Ru"], "structures, in r²SCAN": {"crystal": {"primitive vectors, Å": [[2.7045, 0.0, 0.0], [-1.3523, 2.3422, 0.0], [0.0, 0.0, 4.2635]], "atoms, Å": ["Ru 0 1.5615 1.0659", "Ru 1.3523 0.7807 3.1976"], "supercell, in primitive vectors": [[3, -3, 0], [-3, -6, 0], [0, 0, -4]]}, "W on the Ru site": {"place in the crystal, Å": [0.0, 1.561, 1.066], "nearest atoms, from there": ["W 0 0 0", "Ru 0 1.572 -2.14", "Ru 0 1.572 2.14", "Ru 1.361 -0.786 -2.14", "Ru 1.361 -0.786 2.14", "Ru -1.361 -0.786 -2.14", "Ru -1.361 -0.786 2.14", "Ru 2.718 0.009 0", "Ru 1.366 2.349 0", "Ru -1.366 2.349 0", "Ru 1.351 -2.358 0", "Ru -1.351 -2.358 0", "Ru -2.718 0.009 0", "Ru 2.703 1.561 -2.133", "Ru 2.703 1.561 2.133", "Ru 0 -3.121 -2.133", "Ru 0 -3.121 2.133", "Ru -2.703 1.561 -2.133", "Ru -2.703 1.561 2.133", "Ru 0 0 4.254", "Ru 0 0 -4.254"]}}, "run_times": ["r²SCAN relaxation of the perfect crystal in our DFT code (2 atoms): 9 s on 8 vCPUs (AMD EPYC).", "r²SCAN relaxations from several starts, without symmetry, in our DFT code (72 atoms): 1,145 s on 16 vCPUs (AMD EPYC).", "r²SCAN search for lower electronic states in our DFT code (72 atoms): 1,020 s on 16 vCPUs (AMD EPYC).", "PBEsol stresses of the perfect crystal, for its volume, in our DFT code (2 atoms): 14 s on 8 vCPUs (AMD EPYC).", "PBEsol search for lower electronic states in our DFT code (72 atoms): 268 s on 16 vCPUs (AMD EPYC).", "RPBE stresses of the perfect crystal, for its volume, in our DFT code (2 atoms): 15 s on 8 vCPUs (AMD EPYC).", "RPBE search for lower electronic states in our DFT code (72 atoms): 274 s on 16 vCPUs (AMD EPYC).", "r²SCAN relaxation in our DFT code (216 atoms): 431 s on 16 vCPUs (AMD EPYC).", "r²SCAN residual resistivity in our DFT code, 3 runs (72 to 216 atoms): 123 to 952 s each on 16 vCPUs (AMD EPYC).", "PBEsol residual resistivity in our DFT code (216 atoms): 771 s on 16 vCPUs (AMD EPYC).", "RPBE residual resistivity in our DFT code (216 atoms): 877 s on 16 vCPUs (AMD EPYC).", "LAK stresses of the perfect crystal, for its volume, in our DFT code (2 atoms): 19 s on 8 vCPUs (AMD EPYC).", "LAK residual resistivity in our DFT code, in which at least one calculation stopped for want of memory: 334 s on 16 vCPUs (AMD EPYC).", "LAK residual resistivity in our DFT code (216 atoms): 35 s on one H200.", "r²SCAN+SOC residual resistivity in our DFT code (72 atoms): 840 s on 16 vCPUs (AMD EPYC).", "r²SCAN single point on the perfect supercell in our DFT code, 2 runs (72 to 216 atoms): 18 to 61 s each on 16 vCPUs (AMD EPYC).", "PBEsol single point on the perfect supercell in our DFT code (216 atoms): 57 s on 16 vCPUs (AMD EPYC).", "RPBE single point on the perfect supercell in our DFT code (216 atoms): 56 s on 16 vCPUs (AMD EPYC).", "r²SCAN stresses of the perfect crystal, for its volume, in our DFT code (2 atoms): 17 s on 8 vCPUs (AMD EPYC)."]}